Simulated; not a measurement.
{"title": "H• breaking the Si–Ge back bond of (*Ge)₂SiCl₂, from the Si side, on Si₀.₅Ge₀.₅(100)-(2×1), with one Cl on each dimer atom (after 1 Cl₂), at site 4", "sort": "a radical's attack on a back bond", "process": "chemical etching, by neutral molecules or atoms in a vacuum, with no ions, light or solvent", "equation": "(*Ge)₂SiCl₂ + H(g) → (*Ge)SiHCl₂ + *Ge•", "notation": "A star marks an atom that is bound to the rest of the solid, a dot a dangling bond, and (g) one molecule or atom in the gas.", "surface": "Si₀.₅Ge₀.₅(100)-(2×1), with one Cl on each dimer atom. The surface had already been through (*Ge)₂(*GeCl)SiCl + Cl₂(g) → (*Ge)₂SiCl₂ + *GeCl₂. Each earlier step gave the lowest such product that a search found, whatever its barrier.", "molecules": ["H, hydrogen atom"], "series": [{"series": "A radical breaks one of a surface atom's bonds (the surface: Si₀.₅Ge₀.₅(100)-(2×1), with one Cl on each dimer atom; the site: 4; the bond: to *Ge (a back bond); the atom's end groups: Cl₂; the atom's bonds to the solid: 2; the atom that the radical attacks: the reacting one; the earlier steps: 1 × Cl₂)", "what_changes": "the etchant", "here": "H"}, {"series": "A radical breaks one of a surface atom's bonds (the etchant: H; the atom's end groups: Cl₂; the atom's bonds to the solid: 2; the atom that the radical attacks: the reacting one; the earlier steps: 1 × Cl₂; the kind of bond: one to the solid)", "what_changes": "the surface and its site, and where an atom has unlike bonds the one that breaks", "here": "Si₀.₅Ge₀.₅(100)-(2×1), with one Cl on each dimer atom; site 4; (*Ge)₂SiCl₂; bond to *Ge (a back bond)"}, {"series": "A radical breaks one of a surface atom's bonds (the etchant: H; the surface: Si₀.₅Ge₀.₅(100)-(2×1), with one Cl on each dimer atom; the site: 4; the atom's end groups at first: Cl; the atom that the radical attacks: the reacting one; the kind of bond: one to the solid; the earlier steps' gas: Cl₂)", "what_changes": "the number of earlier steps on that atom, and where an atom has unlike bonds the one that breaks", "here": "1, (*Ge)₂SiCl₂, bond to *Ge (a back bond)"}, {"series": "A radical breaks one of a surface atom's bonds (the etchant: H; the surface: Si₀.₅Ge₀.₅(100)-(2×1), with one X on each dimer atom; the site: atom 53, (*Ge)₂SiX₂; the bond: to *Ge (a back bond); the atom's end groups: X₂; the atom's bonds to the solid: 2; the atom that the radical attacks: the reacting one; the earlier steps: 1 × X₂)", "what_changes": "the halogen X", "here": "Cl"}], "method": {"slab": "The slab was cut from the bulk crystal, with 7 atomic layers and an H-capped back. The lowest 2 layers and their H are held. For this record DFT relaxed all but the 32 held atoms of the slab's 82 (Ge₂₈Si₂₈H₁₆Cl₁₀), in a periodic cell of 11.07 by 11.07 Å at 90° (1.22 nm²) that is 27.5 Å high. The cell's sides and the held atoms' places were set beforehand, with our DFT code, another plane-wave PAW code.", "dft": "Plane-wave PAW DFT in VASP 6.6.1, with a cutoff of 500 eV, a 2×2 mesh of k-points shifted from Γ by 0.5 and 0.5 of a step, Gaussian smearing of 0.01 eV and a dipole correction. Each gas is one molecule in a box, at the same cutoff. The PAW datasets are VASP's Cl_h, Ge_GW, Ge_d, H_GW and Si, whose projectors are applied in real space on slabs. Of an element's two, the one with the d shell as valence is for its atoms in the bonds that the search named, those that leave, those bound to N, O or F before the step, and a gas's. Structures were converged on r²SCAN+rVV10's own forces, to 0.03 eV/Å unless a doubt says otherwise, by our optimiser, in which a learned potential only chooses the next point. Each energy is then a single point from a fresh start, with its total moment held at a whole number. Where a closed shell on a slab had orbitals that polarise easily, or a narrow gap, a start with opposed moments was tried too, and a triplet if that won, if the gap was narrow or, in r²SCAN+rVV10, if one atom had filled and empty levels close together. A molecule with a small gap was tried at other total moments. Other methods began from r²SCAN+rVV10's moments, and on a slab kept an open shell's total. The lowest state is given, and that search can miss a lower one. The values in HSE06-D3(BJ), rev-vdW-DF2 and RPBE are such single points on r²SCAN+rVV10's structures, and not those methods' own minima or saddles. RPBE has no dispersion term, so can put a state that dispersion binds, as it does a large adsorbed molecule, far too high. Short launches in RPBE start each run, seed its spins, and print the charges of r²SCAN+rVV10's orbitals, which they then hold still. Their energies and forces, of which VASP can warn, aren't used. HSE06's exact exchange is on VASP's coarser grid (PRECFOCK = Fast), which by an estimate puts about 1% of such cases off by 0.02 to 0.05 eV, or over 10% of a small value.", "search": "Paths were searched with the potential PET-MAD (PET-MAD-S 1.6, learned from r²SCAN without spin), with D3(BJ) added. From 2 choices of reacting atoms it relaxed 80 poses with the bonds half made, tried to climb from 16 of them to saddles, and drove the bonds from 26 other starts, and found 0 paths. The lowest paths, if any, were then tried in DFT. Each saddle has a negative curvature in DFT, and was followed down on both sides. A lower path, or another reaction altogether, may exist. Any barrier between the gas and the path's start wasn't searched for in DFT. Beside those counts, a second search from 34 new starts, with another learned potential, offered DFT no further path. Paths that begin after some other reaction were refused. The lowest product was also sought by a second search, from new starts. Products with no other broken bond were also sought from every side of the bond. The searches for paths gave DFT none of this step. In a further try DFT led the etchant to the bond along 5 open lines, which PET-MAD had helped to choose. On a line, one of the etchant's atoms was held near points 0.2 Å apart while the rest relaxed roughly, and was then let go. Saddles were sought freely from the humps of any line that ended as asked. Of 5 starts, 4 gave the step's new bonds with no other change, and 1 took the etchant to another atom or bond. On 2 lines of the former, the saddle that was found led elsewhere. The path that is given came from that try.", "clusters": "A value “on a cluster” is the slab's in HSE06-D3(BJ), plus the named method's less HSE06-D3(BJ)'s on H13Cl2Ge5Si, which is cut from each structure around the reacting atoms, with H on its 12 cut bonds. A gas is its own cluster. Those runs are PySCF's, all-electron and scalar-relativistic (X2C), with density fitting and no counterpoise correction. The functionals are in x2c-TZVPPall with added diffuse functions, and the VV10 and rVV10 terms are evaluated on densities that were converged without them. Whatever the cluster leaves out, such as most of a molecule's binding by dispersion, stays the hybrid's. As a test of the cut, the change from r²SCAN+rVV10 to HSE06-D3(BJ) in the reaction energy differs by 0.03 eV between cluster and slab, or 2% of that value. In six steps of deposition, ωB97M-V's values on a cluster lay a mean 0.07 eV (6%) from its values on the whole slab in our DFT code, mostly binding more, and 0.19 eV (25%) for one adsorption.", "zero_point_terms": "They are harmonic, from the vibrations of 9 atoms at and around the reacting bonds, with all the others held. DFT's are from central differences of 0.03 Å, which soften the turning of an X–H, so that a free H₂'s or HF's reads up to about 200i cm⁻¹. "}, "known_errors": ["For five abstractions of H from silanes and germane by H or Br atoms in the gas, whose measured activation energies are 0.03 to 0.22 eV, r²SCAN+rVV10 and HSE06-D3(BJ) gave no barrier, and CCSD(T) on r²SCAN+rVV10's paths was 67% too low, so all missed our mark. The highest step of one atom's removal didn't predict the measured activation energies of eight whole etches of Si and SiO₂, and missed our mark. Three of those, all by halogens or their atoms, had a stage for which no path to a stable product was found, and the other five were off by 0.8 eV on average (about 80%). These checks, and any counts of repeated searches, are from calculations in our DFT code, another code. The quickest 26 of 28 steps that were searched afresh in both codes had the same sort of outcome, though in one a search found only a part of the path. Their r²SCAN+rVV10 barriers and other energies differed by a mean 0.018 eV (under 2%), and by at most 0.05 eV but for two reaction energies (0.13 and 0.28 eV), whose searches probably found different products. The other 2 weren't compared.", "In a random 44 steps with a whole barrier, a harder search from another seed moved that by a mean 0.04 eV (3%), and lowered no highest saddle by over 0.05 eV, but in two it found only a barrier 0.3 or 0.5 eV (5 or 48%) higher. Of eight with a partial or stray path, it lowered one by 1.05 eV (75% of those barriers' mean). Of 11 with no barrier, it gave a saddle in one. ", "Energies are electronic ones, extrapolated to no smearing, with no zero-point, thermal or entropy terms and no spin–orbit coupling. They hold for this slab and coverage, and the slab's size wasn't varied for this case.", "A surface that earlier steps prepared may not be in its lowest form. ", "A radical's barrier depends on the side from which it comes, and even a harder search can miss the best side. "], "doubts": ["Semilocal DFT spreads an unpaired electron too widely, which usually lowers a radical's barriers, and can remove them.", "The alloy is one random arrangement, with each layer half Ge and every dimer Si–Ge, whereas Ge gathers at a real face.", "Some of these results are doubtful; see the notes after them."], "reacting_bonds": {"mechanism_searched": "The radical binds to the reacting Si atom, and the bond parts. An attack on the bond's other atom is another step.", "site_and_mechanism": "directly", "bonds_to_form": ["Si53–H83"], "bonds_to_break": ["Si53–Ge46"]}, "outcome": "One saddle was found on the path. A free etchant may well be drawn to another atom first.", "values": [{"quantity": "barrier", "definition": "The energy of the saddle less that of the path's start.", "eV": {"r²SCAN+rVV10": 0.03, "HSE06-D3(BJ)": 0.09, "rev-vdW-DF2": 0.04, "RPBE": 0.2, "ωB97M-V on a cluster": 0.12}, "agreement": "The slab's 3 methods with dispersion span 0.06 eV.", "zero_point_term_to_add_eV": {"r²SCAN+rVV10": 0.01}}, {"quantity": "saddle's energy from the gas", "definition": "The energy of the saddle less that of the reactants apart. It's negative where the saddle lies below the gas's level.", "eV": {"r²SCAN+rVV10": -0.04, "HSE06-D3(BJ)": 0.05, "rev-vdW-DF2": -0.03, "RPBE": 0.29, "ωB97M-V on a cluster": 0.13}, "agreement": "The slab's 3 methods with dispersion disagree on the sign, and span 0.09 eV. RPBE, without dispersion, has the opposite sign to r²SCAN+rVV10. ωB97M-V on a cluster has the opposite sign to r²SCAN+rVV10.", "zero_point_term_to_add_eV": {"r²SCAN+rVV10": 0.04}}, {"quantity": "reverse barrier", "definition": "The energy of the saddle less that of the path's end.", "eV": {"r²SCAN+rVV10": 1.63, "HSE06-D3(BJ)": 1.67, "rev-vdW-DF2": 1.65, "RPBE": 1.82, "ωB97M-V on a cluster": 1.85}, "agreement": "The slab's 3 methods with dispersion span 0.04 eV, or 2% of r²SCAN+rVV10's value.", "zero_point_term_to_add_eV": {"r²SCAN+rVV10": -0.17}}, {"quantity": "largest rise", "definition": "Each method's own largest rise from one state to a later one, between the reactants and the products, among the states that it calculated. In r²SCAN+rVV10 it's from the path's start to the saddle.", "eV": {"r²SCAN+rVV10": 0.03, "HSE06-D3(BJ)": 0.09, "rev-vdW-DF2": 0.04, "RPBE": 0.29, "ωB97M-V on a cluster": 0.13}, "agreement": "The slab's 3 methods with dispersion span 0.06 eV.", "zero_point_term_to_add_eV": {"r²SCAN+rVV10": 0.01}}, {"quantity": "adsorption energy", "definition": "The energy of the path's start less that of the reactants apart. It's negative where the gas binds, before it reacts. Only places near the reacting sites were searched.", "eV": {"r²SCAN+rVV10": -0.07, "HSE06-D3(BJ)": -0.03, "rev-vdW-DF2": -0.07, "RPBE": 0.09, "ωB97M-V on a cluster": 0.01}, "agreement": "The slab's 3 methods with dispersion agree on the sign, and span 0.04 eV. RPBE, without dispersion, has the opposite sign to r²SCAN+rVV10.", "zero_point_term_to_add_eV": {"r²SCAN+rVV10": 0.03}}, {"quantity": "reaction energy", "definition": "The energy of the path's end less that of the reactants apart. It's negative where the step releases energy. The product is the minimum in which this path ends, and may not be the lowest.", "eV": {"r²SCAN+rVV10": -1.67, "HSE06-D3(BJ)": -1.61, "rev-vdW-DF2": -1.68, "RPBE": -1.53, "ωB97M-V on a cluster": -1.72}, "agreement": "The slab's 3 methods with dispersion agree on the sign, and span 0.07 eV, or 4% of r²SCAN+rVV10's value. RPBE, without dispersion, has the same sign as r²SCAN+rVV10.", "zero_point_term_to_add_eV": {"r²SCAN+rVV10": 0.21}}, {"quantity": "reaction energy to the lowest product found", "definition": "The same equation's energy, to the lowest product of a separate search over sites and conformers, which a learned potential proposed and DFT relaxed. No path to that product was calculated. This case's series take this value. Its route or site: directly. In it Ge45 is bonded to Si37, Si40 and Ge52; Si53 is bonded to H83, Cl77, Cl81 and Ge46; H83 is bonded to Si53.", "eV": {"r²SCAN+rVV10": -2.35, "HSE06-D3(BJ)": -2.23, "rev-vdW-DF2": -2.31, "RPBE": -2.24}, "agreement": "The slab's 3 methods with dispersion agree on the sign, and span 0.12 eV, or 5% of r²SCAN+rVV10's value. RPBE, without dispersion, has the same sign as r²SCAN+rVV10."}], "rate_constants": {"about": "log₁₀ of rates in s⁻¹ over one saddle at one site, by harmonic transition-state theory. Each takes its method's energies, and r²SCAN+rVV10's quantum vibrations of the atoms that the zero-point terms cover, with those under 50 cm⁻¹ raised to that. The spread is that of the methods with dispersion. It isn't the whole error, since tunnelling, other paths, anharmonic motion and the other atoms' entropy are left out. None is given where a barrier is too low for the theory, or from a molecule that the method binds by under 3kT. They haven't been checked against measurements, and aren't rates of growth or etching.", "tables": [{"of": "From the gas over the saddle. It's for a free site and an ideal gas at 1 Torr, and holds while adsorbed molecules mostly desorb again. None is given where they would mostly fill the site.", "rates": [{"celsius": 25, "log10_per_second": {"r²SCAN+rVV10": 5.3, "HSE06-D3(BJ)": 3.8, "rev-vdW-DF2": 5.2, "RPBE": -0.2, "ωB97M-V on a cluster": 2.4}, "spread_in_decades": 2.9}, {"celsius": 250, "log10_per_second": {"r²SCAN+rVV10": 5.2, "HSE06-D3(BJ)": 4.3, "rev-vdW-DF2": 5.2, "RPBE": 2.1, "ωB97M-V on a cluster": 3.6}, "spread_in_decades": 1.6}, {"celsius": 600, "log10_per_second": {"r²SCAN+rVV10": 5.2, "HSE06-D3(BJ)": 4.7, "rev-vdW-DF2": 5.2, "RPBE": 3.3, "ωB97M-V on a cluster": 4.2}, "spread_in_decades": 1.0}]}, {"of": "Backwards from the path's end over the saddle.", "rates": [{"celsius": 25, "log10_per_second": {"r²SCAN+rVV10": -12.2, "HSE06-D3(BJ)": -12.8, "rev-vdW-DF2": -12.4, "RPBE": -15.3, "ωB97M-V on a cluster": -15.9}, "spread_in_decades": 3.7}, {"celsius": 250, "log10_per_second": {"r²SCAN+rVV10": -1.2, "HSE06-D3(BJ)": -1.5, "rev-vdW-DF2": -1.3, "RPBE": -3.0, "ωB97M-V on a cluster": -3.3}, "spread_in_decades": 2.1}, {"celsius": 600, "log10_per_second": {"r²SCAN+rVV10": 4.8, "HSE06-D3(BJ)": 4.6, "rev-vdW-DF2": 4.7, "RPBE": 3.7, "ωB97M-V on a cluster": 3.5}, "spread_in_decades": 1.3}]}]}, "states": {"about": "All of these are r²SCAN+rVV10's, unless a key names another method. An atom's number is its place in the cell, and a bonded neighbour is any atom within about 1.3 times the sum of the covalent radii, which at a saddle can be a mere contact. Energies count from the surface before the step, with any arriving gas far away. An imaginary wavenumber is from DFT's curvature along a direction that the optimiser's model gave, so its size is roughly a lower limit. Stiff vibrations are the harmonic ones above 1300 cm⁻¹, of the atoms around the reacting bonds alone. An atom's moment is that within its Voronoi cell. A slab's gap and edges are those of the whole thin slab at its k-points, surface states and underside included, so they aren't the material's own. Those points omit Γ, so they can overstate even the slab's gap, and serve only to compare states. The dipole is the whole cell's, and is positive where its positive end is on top. Bader's charges are left out where their basins were doubtful, and on a slab with covalent bonds between like atoms, where their signs can mislead. Hirshfeld's are on another scale, and are usually several times smaller. ", "in_order": [{"state": "the surface before the step", "is": "a minimum", "lengths_Å": {"Si53–Ge46": 2.43}, "bonded_neighbours_Å": {"Ge46": "Ge38 2.43, Ge54 2.46, Ge33 2.51, Si53 2.43", "Si53": "Cl77 2.03, Cl81 2.09, Ge45 2.37, Ge46 2.43"}, "hirshfeld_charges_e": {"Ge46": -0.01, "Si53": 0.18}, "gap_eV": {"r²SCAN+rVV10": 1.47, "HSE06-D3(BJ)": 1.89}, "band_edges_from_the_vacuum_eV": {"r²SCAN+rVV10": {"highest_filled": -6.29, "lowest_empty": -4.82}, "HSE06-D3(BJ)": {"highest_filled": -6.58, "lowest_empty": -4.69}}, "dipole_e_Å": -0.89}, {"state": "the arriving gas", "is": "an atom of H", "bonded_neighbours_Å": {"H83": "none"}, "hirshfeld_charges_e": {"H83": 0.0}, "moments_muB": {"molecule": 1.0, "H83": 1.0}}, {"state": "the path's start", "is": "a minimum", "energy_eV": -0.07, "lengths_Å": {"Si53–H83": 3.67, "Si53–Ge46": 2.43}, "bonded_neighbours_Å": {"Ge46": "Ge38 2.43, Ge54 2.46, Ge33 2.51, Si53 2.43", "Si53": "Cl77 2.03, Cl81 2.08, Ge45 2.36, Ge46 2.43", "H83": "none"}, "hirshfeld_charges_e": {"Ge46": -0.01, "Si53": 0.18, "H83": -0.01}, "moments_muB": {"cell": 1.0, "H83": 0.96}, "gap_eV": {"r²SCAN+rVV10": 1.47, "HSE06-D3(BJ)": 1.89}, "dipole_e_Å": -0.9}, {"state": "the saddle", "is": "a saddle", "energy_eV": -0.04, "lengths_Å": {"Si53–H83": 2.79, "Si53–Ge46": 2.43}, "angles_deg": {"Ge46–Si53–H83": 78}, "bonded_neighbours_Å": {"Ge46": "Si53 2.43, Ge38 2.45, Ge54 2.46, Ge33 2.52", "Si53": "Cl77 2.03, Cl81 2.07, Ge45 2.35, Ge46 2.43", "H83": "none"}, "hirshfeld_charges_e": {"Ge46": 0.0, "Si53": 0.17, "H83": -0.01}, "moments_muB": {"cell": 1.0, "H83": 0.87}, "gap_eV": {"r²SCAN+rVV10": 1.47, "HSE06-D3(BJ)": 1.88}, "dipole_e_Å": -0.89}, {"state": "the path's end", "is": "a minimum", "energy_eV": -1.67, "lengths_Å": {"Si53–H83": 1.49, "Si53–Ge46": 3.08}, "stiff_vibrations_per_cm": [2121], "bonded_neighbours_Å": {"Ge46": "Ge38 2.42, Ge33 2.42, Ge54 2.44", "Si53": "H83 1.49, Cl77 2.03, Cl81 2.05, Ge45 2.38", "H83": "Si53 1.49"}, "hirshfeld_charges_e": {"Ge46": 0.02, "Si53": 0.21, "H83": -0.1}, "moments_muB": {"cell": 1.0, "Ge46": 0.46}, "gap_eV": {"r²SCAN+rVV10": 0.61, "HSE06-D3(BJ)": 0.94}, "dipole_e_Å": -0.89}]}, "structures": {"about": "Positions in Å of the reacting groups and the atoms that hold them, with the vacuum along +z. The minima and saddles are r²SCAN+rVV10's. The slab is periodic in its plane, so two bonded atoms may be printed a cell apart.", "the path's start": "Ge33 2.66 5.54 12.68; Ge38 -0.09 8.35 12.43; Ge45 -1.39 4.03 13.79; Ge46 1.12 6.99 14.03; Si53 -0.24 5.43 15.31; Ge54 2.17 8.91 15.15; Cl77 1.27 4.61 16.39; Cl81 -1.77 5.53 16.72; H83 0.55 6.59 18.70", "the saddle": "Ge33 2.67 5.54 12.69; Ge38 -0.09 8.33 12.49; Ge45 -1.42 4.06 13.73; Ge46 1.15 6.97 14.10; Si53 -0.26 5.37 15.29; Ge54 2.18 8.94 15.17; Cl77 1.11 4.20 16.23; Cl81 -1.74 5.57 16.72; H83 1.01 6.70 17.38", "the path's end": "Ge33 2.77 5.51 12.55; Ge38 -0.07 8.34 12.40; Ge45 -1.39 4.08 13.92; Ge46 1.33 6.99 13.83; Si53 -0.64 5.50 15.67; Ge54 2.22 8.88 15.10; Cl77 1.20 5.38 16.53; Cl81 -1.93 5.19 17.23; H83 -0.88 6.88 15.18"}, "notes_on_the_results": {"doubts": ["The layer is crowded, with a Cl of the reacting atom 2.97 Å from another atom's, and the energies include that strain or its relief.", "At the saddle none of the step's own bonds is clearly forming or breaking: each is either well beyond a bond's length or little changed by the unstable mode, in which H83 moves most. So it's either a very loose saddle or that of another motion on the way, such as a group's turning. Values that rest on it are this path's, and a better path may lie lower."]}, "run_times": ["search for the lowest product with the learned potential PET-MAD and D3(BJ), 2 runs (82 to 83 atoms): 144 to 149 s each on 16 vCPUs (Intel Xeon).", "relaxations with the learned potential PET-MAD and D3(BJ) (82 atoms): 147 s on 8 vCPUs (AMD EPYC).", "search for the step's paths with the learned potential PET-MAD and D3(BJ), 2 runs (83 atoms): 3,612 to 4,863 s each on 16 vCPUs (AMD EPYC).", "starts for a second search with the learned potential PET-MAD and D3(BJ), 2 runs (83 atoms): 236 to 265 s each on 8 vCPUs (AMD EPYC).", "searches for saddles and their ends with a learned potential, and not DFT, 2 runs (83 atoms): 42 to 138 s each on one shared H100.", "single points on a second search's paths with the learned potential PET-MAD and D3(BJ) (83 atoms): 65 s on 4 vCPUs (AMD EPYC).", "single points of a molecule or a capped cluster in HSE06-D3(BJ), ωB97M-V, r²SCAN+rVV10, in a triple-zeta basis, in PySCF, 8 runs (20 to 28 atoms): 159 to 1,078 s each on 16 vCPUs (AMD EPYC, Intel Xeon).", "single points of a molecule or a capped cluster in HSE06-D3(BJ), ωB97M-V, r²SCAN+rVV10, in a triple-zeta basis, in PySCF (1 atoms): 7 s on 8 vCPUs (Intel Xeon).", "search for open lines to the bond with the learned potential PET-MAD and D3(BJ) (83 atoms): 434 s on 16 vCPUs (AMD EPYC).", "first guesses at the step's saddles with the learned potential PET-MAD and D3(BJ) (83 atoms): 182 s on 16 vCPUs (Intel Xeon).", "relaxations with a learned potential, and not DFT (83 atoms): 20 s on one shared H100.", "checks of the proposed structures with the learned potential PET-MAD and D3(BJ) (83 atoms): 27 s on 8 vCPUs (AMD EPYC).", "search for an intact product with the learned potential PET-MAD and D3(BJ) (83 atoms): 349 s on 16 vCPUs (AMD EPYC)."]}